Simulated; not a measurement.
{"formula": "Ba2GaTiSe5", "space_group": "Cmc2_1", "property": "orbital make-up of the electronic states", "method": {"name": "r²SCAN+rVV10, with Löwdin's projections of the states", "program": "our DFT code", "known_error": "In our tests on 61 crystals, our DFT code and VASP agreed within 0.05 eV on a centre and 1 point on a share nine times in ten, but another choice of orbitals often changes a share by 10 to 60% of itself, and typically moves a centre by 0.1 eV, or by 0.3 for an early metal's d and 0.7 for a metal's p."}, "notes": ["Our DFT code projects the states on free atoms' orbitals, made orthogonal by Löwdin's method, and our own script averages over energy, so counts and shares are approximate.", "A shell's centre is the mean energy of the middle 80% of its filled states, over all its element's atoms, and its marks are the means around their 10% and 90% points. Its count includes its share of the bonds, so a formally empty shell has one too.", "Energies are from the valence-band top, and states are counted down to −17 eV. A shell may have gaps between its marks, so its centre is a mean and needn't be a level. Weight in a distant band can pull a mark far out, and the centre too.", "The shares of the highest filled and the lowest empty state are means over any states that are degenerate with them. Those within 0.3 eV can differ, since a flatter band nearby can outweigh that state.", "The rest of the states lies in shells that aren't named, such as most elements' outer s, or in no orbital, as between the atoms. Most metals' empty p shells aren't projected on, so their neighbours' counts and shares take in part of that weight.", "The empty d shell of Ba is projected on for the shares, and not for the counts.", "The d shell of Ba is wide enough to take in part of the neighbours' states, so its weight in the filled states can be too high.", "These states are calculated without spin–orbit coupling, which would split Ba 5p and Se 4p.", "The remaining notes are on the crystal's structure and ground state.", "Without a U, the gap in r²SCAN+rVV10 of a compound with moments on an open d shell can be several times too narrow.", "r²SCAN+rVV10 can choose the wrong magnetic order, or give one to a crystal that really has none."], "caution": "The crystal's structure or ground state is in some doubt; see the notes after the results.", "structure": {"cell": {"a": 4.115, "b": 18.418, "c": 12.987}, "sites": [["Ba", "4a", 0, 0.1229, 0], ["Ba", "4a", 0, 0.1341, 0.3788], ["Ga", "4a", 0, 0.4381, 0.2563], ["Ti", "4a", 0, 0.2104, 0.6682], ["Se", "4a", 0, 0.054, 0.6502], ["Se", "4a", 0, 0.2957, 0.0424], ["Se", "4a", 0, 0.3104, 0.3091], ["Se", "4a", 0, 0.3442, 0.6861], ["Se", "4a", 0, 0.5012, 0.4137]], "relaxed_in": "r²SCAN+rVV10", "starting_structure": "a calculated one from the Alexandria database"}, "values": {"filled_shells": {"Ba 5p": {"electrons_per_atom": 6.0, "centre_eV": -13.27, "lower_mark_eV": -14.1, "upper_mark_eV": -12.2}, "Ga 4s": {"electrons_per_atom": 1.0, "centre_eV": -8.08, "lower_mark_eV": -14.3, "upper_mark_eV": -5.7}, "Ga 4p": {"electrons_per_atom": 1.8, "centre_eV": null, "lower_mark_eV": null, "upper_mark_eV": -2.9}, "Ti 3d": {"electrons_per_atom": 2.6, "centre_eV": -2.01, "lower_mark_eV": -5.4, "upper_mark_eV": 0.0}, "Se 4p": {"electrons_per_atom": 4.9, "centre_eV": -2.9, "lower_mark_eV": -4.9, "upper_mark_eV": -1.6}}, "shares_within_0.3_eV_of_the_valence_band_top_percent": {"Ti 3d": 86, "Se 4p": 10, "Ba 5d": 2, "the rest": 2}, "shares_within_0.3_eV_of_the_conduction_band_bottom_percent": {"Ti 3d": 30, "Ga 4s": 23, "Se 4p": 21, "Ga 4p": 10, "Ba 5d": 6, "the rest": 9}, "shares_of_the_highest_filled_state_percent": {"Ti 3d": 86, "Se 4p": 11, "Ba 5d": 1, "the rest": 2}, "shares_of_the_lowest_empty_state_percent": {"Ga 4s": 33, "Se 4p": 24, "Ga 4p": 14, "Ba 5d": 8, "Ti 3d": 4, "the rest": 17}}, "ground_state": {"method": "r²SCAN+rVV10", "program": "our DFT code", "energy_above_hull_meV_per_atom": 27, "magnetic_order": "antiferromagnetic", "kind_of_order_is_decided_in_this_method": false}, "notes_on_the_results": {"notes": ["Part of Ga 4p lies far down, among the s bands, which pull its lower mark down to −13.8 eV, and can pull its centre too, which comes out at −6.73 eV, so neither is given as a value.", "The highest energy at which Ba 5p holds most of the states is −12.98 eV, with no empty range between that and the next filled states.", "The remaining notes are on the crystal's structure and ground state.", "The magnetic order is undecided, since the lowest states are too close to rank with confidence."]}, "run_times": {"this_property": ["Our DFT code, r²SCAN+rVV10 single point with density of states, 2 runs (18 atoms, 147 k-points, 980-point k-mesh for the density of states, spin-polarised): 11 to 12 min each on 16 vCPUs (AMD EPYC).", "Of these, the runs added for the analysis of the shells (methods run: r²SCAN+rVV10) used 2.8 vCPU-hours.", "Of these, the runs added for the analysis of the band edges (methods run: r²SCAN+rVV10) used 3.2 vCPU-hours.", "A calculation may also rest on runs that weren't added for it."]}}